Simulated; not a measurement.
{"formula": "Rb3YPu2Te6", "space_group": "C2/m", "property": "altermagnetism and spin splitting", "method": {"name": "r²SCAN+rVV10", "program": "dft", "known_error": "Its classing of a given order agreed with a second analysis for all 137 antiferromagnets in our tests, so it is as sure as the calculated order and structure."}, "notes": ["These values belong to the calculated collinear order, which may well not be the real one, and another order would have others.", "The values leave out spin–orbit coupling.", "The remaining notes are on the crystal's structure and ground state.", "A partly filled 5f shell has several states in r²SCAN, and a calculation can end in one that is up to 0.1 eV per atom above the lowest, with another gap and another ranking of the magnetic orders.", "The moments on plutonium are the spins alone, without the orbital moment, which opposes the spin and is usually as large or larger. The real moments on plutonium, and their order, may be quite different, or they may vanish. With five 5f electrons plutonium's real moment is about 1 μB at most, and with six it is zero, so a larger spin here doesn't mean a larger real moment.", "With moments on an open 5f shell, the gap in r²SCAN+rVV10 was typically one to two thirds of HSE06's in our tests, both without spin–orbit coupling, which may narrow them.", "r²SCAN+rVV10 can choose the wrong magnetic order, or give one to a crystal that really has none."], "caution": "The crystal's structure or ground state is in some doubt; see the notes after the results.", "structure": {"cell": {"a": 7.919, "b": 13.733, "c": 8.79, "beta": 107.45}, "sites": [["Rb", "2a", 0, 0, 0], ["Rb", "4g", 0, 0.3317, 0], ["Y", "2d", 0, 0.5, 0.5], ["Pu", "4h", 0, 0.1664, 0.5], ["Te", "4i", 0.2402, 0, 0.704], ["Te", "8j", 0.2319, 0.3359, 0.7029]], "relaxed_in": "r²SCAN+rVV10", "starting_structure": "a calculated one from the Alexandria database"}, "values": {"is_altermagnet": false, "largest_spin_moment_within_a_sphere_μB": 4.97}, "ground_state": {"method": "r²SCAN+rVV10", "program": "dft", "energy_above_hull_meV_per_atom": 0, "magnetic_order": "antiferromagnetic", "kind_of_order_is_decided_in_this_method": false}, "notes_on_the_results": {"notes": ["In the calculated order, spins are opposed in 1/3 of the Pu–Pu pairs at 4.57 Å. The real crystal's pattern can be another.", "It isn't an altermagnet, since a translation takes one spin's atoms to the other's, which makes the two spins' bands the same at every k-point. None of the orders that were searched is one.", "The remaining notes are on the crystal's structure and ground state.", "In its magnetic order, a distortion strains the crystal by up to 0.5%, which is averaged out in the structure that is given.", "The ground state's band edges weren't searched for again with spin–orbit coupling, so its gap with that may be too wide."]}}